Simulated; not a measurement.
{"formula": "TiTa2Se4S2", "space_group": "P3m1", "property": "orbital make-up of the electronic states", "method": {"name": "r²SCAN+rVV10, with Löwdin's projections of the states", "program": "our DFT code", "known_error": "In our tests on 61 crystals, our DFT code and VASP agreed within 0.05 eV on a centre and 1 point on a share nine times in ten, but another choice of orbitals often changes a share by 10 to 60% of itself, and typically moves a centre by 0.1 eV, or by 0.3 for an early metal's d and 0.7 for a metal's p."}, "notes": ["Our DFT code projects the states on free atoms' orbitals, made orthogonal by Löwdin's method, and our own script averages over energy, so counts and shares are approximate.", "A shell's centre is the mean energy of the middle 80% of its filled states, over all its element's atoms, and its marks are the means around their 10% and 90% points. Its count includes its share of the bonds, so a formally empty shell has one too.", "Energies are from the Fermi level, and states are counted down to −17 eV. A shell may have gaps between its marks, so its centre is a mean and needn't be a level. Weight in a distant band can pull a mark far out, and the centre too.", "Densities of states are of both spins, and are converged to about 5%, except beside narrow peaks and in dips. Those at the Fermi level are averaged over about 0.1 eV, so beside a steep edge they take in its tail.", "The rest of the states lies in shells that aren't named, such as most elements' outer s, or in no orbital, as between the atoms. Most metals' empty p shells aren't projected on, so their neighbours' counts and shares take in part of that weight.", "These states are calculated without spin–orbit coupling, which would split Se 4p and Ta 5d.", "The remaining notes are on the crystal's structure and ground state.", "The magnetic orders were compared without spin–orbit coupling, which is strong on Ta, and can change which is lowest.", "r²SCAN+rVV10 can give a metal moments that are too large, or that the real one lacks, and can choose the wrong order."], "caution": "The crystal's structure or ground state is in some doubt; see the notes after the results.", "values": {"filled_shells": {"Ti 3d": {"electrons_per_atom": 2.6, "centre_eV": -3.08, "lower_mark_eV": null, "upper_mark_eV": -1.4}, "Ta 5d": {"electrons_per_atom": 3.9, "centre_eV": null, "lower_mark_eV": null, "upper_mark_eV": -0.6}, "Se 4p": {"electrons_per_atom": 4.3, "centre_eV": -3.12, "lower_mark_eV": -5.3, "upper_mark_eV": -1.3}, "S 3p": {"electrons_per_atom": 4.5, "centre_eV": -3.06, "lower_mark_eV": -4.8, "upper_mark_eV": -1.2}}, "states_at_the_fermi_level_per_eV_per_atom": 0.4, "mean_states_per_eV_per_atom_in_ranges_from_the_fermi_level": {"−1.5 to 0 eV": 0.46, "−0.3 to 0 eV": 0.23, "0 to 0.3 eV": 0.78, "0 to 1.5 eV": 0.3}, "shares_at_the_fermi_level_percent": {"Ta 5d": 44, "Ti 3d": 31, "Se 4p": 13, "S 3p": 5, "the rest": 6}, "states_at_the_fermi_level_per_eV_per_atom_of_its_element": {"Ti 3d": 1.13, "Ta 5d": 0.79, "Se 4p": 0.12, "S 3p": 0.084}}, "structure": {"cell": {"a": 3.418, "c": 19.563}, "sites": [["Ti", "1a", 0, 0, 0], ["Ta", "1a", 0, 0, 0.3456], ["Ta", "1b", "1/3", "2/3", 0.6807], ["Se", "1a", 0, 0, 0.5948], ["Se", "1a", 0, 0, 0.7663], ["Se", "1b", "1/3", "2/3", 0.26], ["Se", "1b", "1/3", "2/3", 0.4315], ["S", "1b", "1/3", "2/3", 0.0753], ["S", "1b", "1/3", "2/3", 0.9243]], "relaxed_in": "r²SCAN+rVV10", "starting_structure": "a calculated one from the Alexandria database"}, "ground_state": {"method": "r²SCAN+rVV10", "program": "our DFT code", "energy_above_hull_meV_per_atom": 95, "magnetic_order": "ferromagnetic", "kind_of_order_is_decided_in_this_method": false}, "notes_on_the_results": {"notes": ["Part of Ta 5d lies far down, among the s bands, which pull its lower mark down to −8.8 eV, and can pull its centre too, which comes out at −3.03 eV, so neither is given as a value.", "Part of Ti 3d lies far down, among the s bands, which pull its lower mark down to −7.8 eV, so that isn't given as a value.", "Within 1.5 eV of the Fermi level the density of states, per eV and atom and averaged over about 0.1 eV, is highest (0.90) at −1.20 eV. Within 1.5 eV of the Fermi level it is lowest (0.030) at +1.40 eV.", "The remaining notes are on the crystal's structure and ground state.", "The magnetic order is undecided, since the lowest states are too close to rank with confidence."]}, "run_times": {"this_property": ["Our DFT code, r²SCAN+rVV10 single point with density of states (9 atoms, 432 k-points, 1,936-point k-mesh for the density of states, spin-polarised): 97 s on 16 vCPUs (AMD EPYC)."]}}